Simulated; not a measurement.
{"formula": "MgTi2O5", "space_group": "C2/c", "property": "Bader charges", "method": {"name": "r²SCAN, with Bader's analysis of the density", "program": "our DFT code", "known_error": "In our tests on over 100 crystals, our DFT code's and VASP's mean charges of an element differed by 0.01 e in the median, and by about 0.3 e at most, in perchlorates, where our DFT code's match a calculation with all the electrons."}, "notes": ["Sites are numbered by element in the order of the structure's list, and are given only where an element's atoms differ by 0.05 e or more.", "A Bader charge is not an oxidation state: in a salt it's usually smaller, and in an alloy it also counts how the atoms share the space.", "Our own script averages the atoms' charges, and gives any maximum of the density on a bond between two like atoms of a non-metal or metalloid to those atoms.", "The remaining notes are on the crystal's structure and ground state.", "In a wide-gap oxide of Ti, V, Nb, Ta, Mo or W, the gap in r²SCAN is typically 0 to 15% below the measured edge of absorption, by our tests."], "structure": {"cell": {"a": 10.004, "b": 5.124, "c": 7, "beta": 110.33}, "sites": [["Mg", "4a", 0, 0, 0], ["Ti", "8f", 0.1343, 0.4843, 0.2216], ["O", "4e", 0, 0.2171, 0.25], ["O", "8f", 0.0864, 0.3518, 0.9458], ["O", "8f", 0.1942, 0.173, 0.6638]], "relaxed_in": "r²SCAN", "starting_structure": "a calculated one from the Open Quantum Materials Database"}, "values": {"mean_charges_e": {"Mg": 1.77, "Ti": 2.33, "O": -1.29}, "charges_of_unlike_sites_e": {"O1": -1.35, "O2": -1.31, "O3": -1.23}, "mean_basin_volumes_Å3": {"Mg": 4.6, "Ti": 7.0, "O": 13.1}}, "ground_state": {"method": "r²SCAN", "program": "our DFT code", "energy_above_hull_meV_per_atom": 23, "magnetic_order": "none"}, "notes_on_the_results": {"notes": ["The remaining notes are on the crystal's structure and ground state.", "The crystal lies 23 meV per atom above another structure of this formula, one from the Materials Project in space group Cmcm."]}, "run_times": {"this_property": ["Our DFT code, r²SCAN single point with Bader charges (16 atoms, 240 k-points): 9 s on 16 vCPUs (AMD EPYC)."]}}